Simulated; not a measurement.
{"material": "Si₀.₈₇₅Ge₀.₀₃₁₂₅Sn₀.₀₉₃₇₅/Si on Si(110)", "family": "junctions of silicon, germanium and tin", "design": {"substrate": "Si", "face": "110", "first": "Si0.875Ge0.03125Sn0.09375", "second": "Si"}, "junction": "Si₀.₈₇₅Ge₀.₀₃₁₂₅Sn₀.₀₉₃₇₅/Si on Si(110)", "substrate": "Si", "face": "110", "method": "VASP. Each layer is strained to the substrate's lattice and relaxed in r²SCAN+rVV10. Its band edges are HSE06's, plus the shift that spin–orbit coupling gives the valence edge in r²SCAN. A superlattice of the two, relaxed in r²SCAN, lines them up. An alloy's conduction edge is the centre of its lowest unfolded valley. Its valence edge comes from the centre of its cell's three top levels, split again by the standard three-band formula, with its parents' calculated splitting under this strain and the cell's own strength of spin–orbit coupling.", "check_against_measurements": {"summary": "Against 19 measured junctions on (001), the barrier for holes missed by 0.10 eV on average, which passed narrowly. Most were measured by only one laboratory each, 17 have pure silicon as one side, and only three differ in tin, by up to 10%. The four barriers for electrons all join silicon to alloys with at most 35% germanium, so those in germanium-rich or tin alloys are unchecked, as are junctions of germanium with its tin alloys, the (110) face and the gaps.", "properties": {"barrier for holes": {"bar": "met", "least_change_taken_as_resolved": "0.2 eV"}, "barrier for electrons": {"bar": "missed, with only four measured junctions against the six needed, though those were 0.05 eV off on average", "least_change_taken_as_resolved": "0.2 eV"}}}, "limits": "The atoms are at rest and the interfaces abrupt. Each layer is taken as coherent and uniform, whether or not it could be grown so. This method's gaps are mostly too small, by up to about 0.3 eV in cubic III–V compounds, 0.5 in cubic II–VI ones and 0.9 in ZnO, so it can close a narrow gap that is really open. Against the centre of the top levels in cells of 256 atoms, in r²SCAN without spin–orbit coupling, an alloy's valence edge was mostly within 0.04 eV, but up to 0.12 too low in alloys of very unlike anions, whose highest, partly localised level lay up to 0.18 above it. The small cell also mixes the valleys, so the conduction edge can lie 0.3 eV above the cell's lowest level, and is then uncertain by about 0.1.", "definition": "A barrier is the step in energy that a carrier meets in passing from the first layer into the second, as the mean of the superlattice's two interfaces. For electrons it is the second layer's conduction edge less the first's, and for holes the first layer's valence edge less the second's.", "barriers_eV": {"HSE06": {"electrons": 0.145, "holes": 0.426}, "HSE06 with spin–orbit coupling": {"electrons": 0.145, "holes": 0.451}}, "alignment_as_calculated": "of type I, with both carriers in the first layer, though its smaller barrier is near enough to zero for the method's error to change the type", "first_layer": {"material": "Si0.875Ge0.03125Sn0.09375", "cell": "one special quasirandom structure of 32 atoms", "unstrained_a_by_Vegards_law_A": 5.542, "mean_strain_in_plane_percent": -1.98, "strain_along_growth_axis_percent": 1.03, "mean_tensile_stress_in_plane_GPa": -3.9, "mean_bond_lengths_A": {"Si–Ge": 2.385, "Si–Si": 2.346, "Si–Sn": 2.508, "Sn–Sn": 2.665}, "band_gap_eV": {"HSE06": 0.567, "HSE06 with spin–orbit coupling": 0.527}, "HSE06_valleys_above_conduction_edge_eV": {"X": [0.34, 0.38, 0.0], "Δ": [0.28, 0.28, 0.01], "L": [1.34, 1.31, 0.98, 0.98], "Γ": [2.04]}, "splitting_of_top_two_valence_bands_from_its_parents_under_this_strain_eV": 0.104, "small_cells_own_highest_level_above_the_valence_edge_eV": 0.075, "structure_before_relaxing": {"cell_A": [[7.682, 0.0, 0.0], [0.0, 10.864, 0.0], [0.0, 0.0, 7.932]], "symbols": ["Si", "Si", "Si", "Si", "Ge", "Si", "Si", "Si", "Si", "Si", "Si", "Si", "Sn", "Si", "Si", "Si", "Si", "Si", "Si", "Si", "Si", "Si", "Si", "Si", "Si", "Si", "Si", "Si", "Si", "Sn", "Sn", "Si"], "positions_A": [[0.0, 0.0, 0.992], [0.0, 1.358, 2.975], [1.92, 2.716, 2.975], [1.92, 4.074, 0.992], [0.0, 0.0, 4.958], [0.0, 1.358, 6.941], [1.92, 2.716, 6.941], [1.92, 4.074, 4.958], [0.0, 5.432, 0.992], [0.0, 6.79, 2.975], [1.92, 8.148, 2.975], [1.92, 9.506, 0.992], [0.0, 5.432, 4.958], [0.0, 6.79, 6.941], [1.92, 8.148, 6.941], [1.92, 9.506, 4.958], [3.841, 0.0, 0.992], [3.841, 1.358, 2.975], [5.762, 2.716, 2.975], [5.762, 4.074, 0.992], [3.841, 0.0, 4.958], [3.841, 1.358, 6.941], [5.762, 2.716, 6.941], [5.762, 4.074, 4.958], [3.841, 5.432, 0.992], [3.841, 6.79, 2.975], [5.762, 8.148, 2.975], [5.762, 9.506, 0.992], [3.841, 5.432, 4.958], [3.841, 6.79, 6.941], [5.762, 8.148, 6.941], [5.762, 9.506, 4.958]]}, "structure_after_relaxing": {"cell_A": [[7.682, 0.0, 0.0], [0.0, 10.864, 0.0], [0.0, 0.0, 7.918]], "symbols": ["Si", "Si", "Si", "Si", "Ge", "Si", "Si", "Si", "Si", "Si", "Si", "Si", "Sn", "Si", "Si", "Si", "Si", "Si", "Si", "Si", "Si", "Si", "Si", "Si", "Si", "Si", "Si", "Si", "Si", "Sn", "Sn", "Si"], "positions_A": [[0.016, 0.059, 1.021], [0.018, 1.384, 2.939], [1.917, 2.682, 2.951], [1.914, 4.016, 1.03], [0.014, 0.064, 4.91], [-0.003, 1.368, 6.95], [1.942, 2.699, 6.952], [2.004, 3.912, 4.918], [0.025, 5.419, 1.021], [-0.0, 6.883, 2.854], [1.939, 8.181, 2.948], [1.926, 9.55, 1.012], [0.017, 5.444, 4.939], [0.119, 6.791, 7.065], [1.855, 8.279, 6.955], [1.921, 9.501, 4.932], [3.817, 0.052, 1.011], [3.817, 1.352, 2.953], [5.763, 2.673, 2.947], [5.781, 4.039, 1.011], [3.816, 0.036, 4.927], [3.841, 1.321, 6.945], [5.739, 2.703, 6.949], [5.683, 3.933, 4.927], [3.835, 5.319, 1.125], [3.836, 6.771, 2.958], [5.737, 8.181, 2.943], [5.748, 9.649, 1.13], [3.831, 5.302, 4.796], [3.739, 6.643, 6.916], [5.833, 8.291, 6.95], [5.746, 9.595, 4.809]]}}, "second_layer": {"material": "Si", "cell": "four atoms", "unstrained_a_by_Vegards_law_A": 5.432, "mean_strain_in_plane_percent": 0.0, "strain_along_growth_axis_percent": -0.0, "mean_tensile_stress_in_plane_GPa": 0.0, "mean_bond_lengths_A": {"Si–Si": 2.352}, "band_gap_eV": {"HSE06": 1.138, "HSE06 with spin–orbit coupling": 1.123}, "HSE06_valleys_above_conduction_edge_eV": {"Δ": [-0.0, -0.0, 0.0], "X": [0.15, 0.15, 0.15], "L": [1.1, 1.1, 1.1, 1.1], "Γ": [2.18]}, "r2SCAN_splitting_of_top_two_valence_bands_eV": 0.0, "structure_before_relaxing": {"cell_A": [[3.841, 0.0, 0.0], [0.0, 5.432, 0.0], [0.0, 0.0, 3.841]], "symbols": ["Si", "Si", "Si", "Si"], "positions_A": [[0.0, 0.0, 0.96], [0.0, 1.358, 2.881], [1.92, 2.716, 2.881], [1.92, 4.074, 0.96]]}, "structure_after_relaxing": {"cell_A": [[3.841, 0.0, 0.0], [0.0, 5.432, 0.0], [0.0, 0.0, 3.841]], "symbols": ["Si", "Si", "Si", "Si"], "positions_A": [[0.0, 0.0, 0.96], [0.0, 1.358, 2.881], [1.92, 2.716, 2.881], [1.92, 4.074, 0.96]]}}, "superlattice_before_relaxing": {"cell_A": [[7.682, 0.0, 0.0], [0.0, 10.864, 0.0], [0.0, 0.0, 31.201]], "symbols": ["Si", "Si", "Si", "Si", "Ge", "Si", "Si", "Si", "Si", "Si", "Si", "Si", "Sn", "Si", "Si", "Si", "Si", "Si", "Si", "Si", "Si", "Si", "Si", "Si", "Si", "Si", "Si", "Si", "Si", "Sn", "Sn", "Si", "Si", "Si", "Si", "Si", "Ge", "Si", "Si", "Si", "Si", "Si", "Si", "Si", "Sn", "Si", "Si", "Si", "Si", "Si", "Si", "Si", "Si", "Si", "Si", "Si", "Si", "Si", "Si", "Si", "Si", "Sn", "Sn", "Si", "Si", "Si", "Si", "Si", "Si", "Si", "Si", "Si", "Si", "Si", "Si", "Si", "Si", "Si", "Si", "Si", "Si", "Si", "Si", "Si", "Si", "Si", "Si", "Si", "Si", "Si", "Si", "Si", "Si", "Si", "Si", "Si", "Si", "Si", "Si", "Si", "Si", "Si", "Si", "Si", "Si", "Si", "Si", "Si", "Si", "Si", "Si", "Si", "Si", "Si", "Si", "Si", "Si", "Si", "Si", "Si", "Si", "Si", "Si", "Si", "Si", "Si", "Si", "Si"], "positions_A": [[0.016, 0.059, 1.021], [0.018, 1.384, 2.939], [1.917, 2.682, 2.951], [1.914, 4.016, 1.03], [0.014, 0.064, 4.91], [7.679, 1.368, 6.95], [1.942, 2.699, 6.952], [2.004, 3.912, 4.918], [0.025, 5.419, 1.021], [7.682, 6.883, 2.854], [1.939, 8.181, 2.948], [1.926, 9.55, 1.012], [0.017, 5.444, 4.939], [0.119, 6.791, 7.065], [1.855, 8.279, 6.955], [1.921, 9.501, 4.932], [3.817, 0.052, 1.011], [3.817, 1.352, 2.953], [5.763, 2.673, 2.947], [5.781, 4.039, 1.011], [3.816, 0.036, 4.927], [3.841, 1.321, 6.945], [5.739, 2.703, 6.949], [5.683, 3.933, 4.927], [3.835, 5.319, 1.125], [3.836, 6.771, 2.958], [5.737, 8.181, 2.943], [5.748, 9.649, 1.13], [3.831, 5.302, 4.796], [3.739, 6.643, 6.916], [5.833, 8.291, 6.95], [5.746, 9.595, 4.809], [0.016, 0.059, 8.939], [0.018, 1.384, 10.858], [1.917, 2.682, 10.87], [1.914, 4.016, 8.949], [0.014, 0.064, 12.828], [7.679, 1.368, 14.869], [1.942, 2.699, 14.87], [2.004, 3.912, 12.836], [0.025, 5.419, 8.94], [7.682, 6.883, 10.773], [1.939, 8.181, 10.867], [1.926, 9.55, 8.93], [0.017, 5.444, 12.858], [0.119, 6.791, 14.984], [1.855, 8.279, 14.873], [1.921, 9.501, 12.851], [3.817, 0.052, 8.929], [3.817, 1.352, 10.872], [5.763, 2.673, 10.866], [5.781, 4.039, 8.929], [3.816, 0.036, 12.845], [3.841, 1.321, 14.863], [5.739, 2.703, 14.867], [5.683, 3.933, 12.846], [3.835, 5.319, 9.043], [3.836, 6.771, 10.876], [5.737, 8.181, 10.861], [5.748, 9.649, 9.049], [3.831, 5.302, 12.714], [3.739, 6.643, 14.835], [5.833, 8.291, 14.869], [5.746, 9.595, 12.728], [0.0, 0.0, 16.797], [0.0, 1.358, 18.718], [1.92, 2.716, 18.718], [1.92, 4.074, 16.797], [0.0, 0.0, 20.638], [0.0, 1.358, 22.559], [1.92, 2.716, 22.559], [1.92, 4.074, 20.638], [0.0, 0.0, 24.479], [0.0, 1.358, 26.4], [1.92, 2.716, 26.4], [1.92, 4.074, 24.479], [0.0, 0.0, 28.32], [0.0, 1.358, 30.241], [1.92, 2.716, 30.241], [1.92, 4.074, 28.32], [0.0, 5.432, 16.797], [0.0, 6.79, 18.718], [1.92, 8.148, 18.718], [1.92, 9.506, 16.797], [0.0, 5.432, 20.638], [0.0, 6.79, 22.559], [1.92, 8.148, 22.559], [1.92, 9.506, 20.638], [0.0, 5.432, 24.479], [0.0, 6.79, 26.4], [1.92, 8.148, 26.4], [1.92, 9.506, 24.479], [0.0, 5.432, 28.32], [0.0, 6.79, 30.241], [1.92, 8.148, 30.241], [1.92, 9.506, 28.32], [3.841, 0.0, 16.797], [3.841, 1.358, 18.718], [5.762, 2.716, 18.718], [5.762, 4.074, 16.797], [3.841, 0.0, 20.638], [3.841, 1.358, 22.559], [5.762, 2.716, 22.559], [5.762, 4.074, 20.638], [3.841, 0.0, 24.479], [3.841, 1.358, 26.4], [5.762, 2.716, 26.4], [5.762, 4.074, 24.479], [3.841, 0.0, 28.32], [3.841, 1.358, 30.241], [5.762, 2.716, 30.241], [5.762, 4.074, 28.32], [3.841, 5.432, 16.797], [3.841, 6.79, 18.718], [5.762, 8.148, 18.718], [5.762, 9.506, 16.797], [3.841, 5.432, 20.638], [3.841, 6.79, 22.559], [5.762, 8.148, 22.559], [5.762, 9.506, 20.638], [3.841, 5.432, 24.479], [3.841, 6.79, 26.4], [5.762, 8.148, 26.4], [5.762, 9.506, 24.479], [3.841, 5.432, 28.32], [3.841, 6.79, 30.241], [5.762, 8.148, 30.241], [5.762, 9.506, 28.32]]}, "superlattice_after_relaxing": {"cell_A": [[7.682, 0.0, 0.0], [0.0, 10.864, 0.0], [0.0, 0.0, 31.201]], "symbols": ["Si", "Si", "Si", "Si", "Ge", "Si", "Si", "Si", "Si", "Si", "Si", "Si", "Sn", "Si", "Si", "Si", "Si", "Si", "Si", "Si", "Si", "Si", "Si", "Si", "Si", "Si", "Si", "Si", "Si", "Sn", "Sn", "Si", "Si", "Si", "Si", "Si", "Ge", "Si", "Si", "Si", "Si", "Si", "Si", "Si", "Sn", "Si", "Si", "Si", "Si", "Si", "Si", "Si", "Si", "Si", "Si", "Si", "Si", "Si", "Si", "Si", "Si", "Sn", "Sn", "Si", "Si", "Si", "Si", "Si", "Si", "Si", "Si", "Si", "Si", "Si", "Si", "Si", "Si", "Si", "Si", "Si", "Si", "Si", "Si", "Si", "Si", "Si", "Si", "Si", "Si", "Si", "Si", "Si", "Si", "Si", "Si", "Si", "Si", "Si", "Si", "Si", "Si", "Si", "Si", "Si", "Si", "Si", "Si", "Si", "Si", "Si", "Si", "Si", "Si", "Si", "Si", "Si", "Si", "Si", "Si", "Si", "Si", "Si", "Si", "Si", "Si", "Si", "Si", "Si"], "positions_A": [[-0.004, -0.025, 0.992], [0.006, 1.374, 2.872], [1.93, 2.677, 2.878], [1.923, 4.1, 1.005], [0.018, 0.088, 4.873], [7.677, 1.367, 6.925], [1.942, 2.693, 6.922], [2.001, 3.875, 4.872], [-0.006, 5.449, 0.982], [7.679, 6.892, 2.829], [1.943, 8.179, 2.956], [1.935, 9.505, 1.006], [0.02, 5.423, 4.896], [0.119, 6.779, 7.024], [1.85, 8.274, 6.928], [1.916, 9.509, 4.92], [3.841, -0.003, 0.978], [3.826, 1.318, 2.916], [5.745, 2.674, 2.927], [5.754, 4.084, 1.028], [3.812, 0.039, 4.907], [3.841, 1.317, 6.924], [5.737, 2.699, 6.93], [5.68, 3.918, 4.91], [3.842, 5.451, 0.979], [3.835, 6.77, 2.918], [5.73, 8.181, 2.896], [5.744, 9.501, 0.962], [3.822, 5.276, 4.739], [3.735, 6.636, 6.857], [5.834, 8.285, 6.886], [5.749, 9.615, 4.751], [0.014, 0.049, 8.906], [0.016, 1.379, 10.822], [1.917, 2.679, 10.832], [1.914, 4.017, 8.912], [0.014, 0.056, 12.793], [7.679, 1.368, 14.827], [1.95, 2.685, 14.825], [2.005, 3.909, 12.8], [0.022, 5.417, 8.908], [7.682, 6.872, 10.749], [1.937, 8.173, 10.833], [1.925, 9.542, 8.902], [0.016, 5.444, 12.848], [0.122, 6.8, 14.978], [1.857, 8.285, 14.833], [1.922, 9.495, 12.809], [3.818, 0.041, 8.901], [3.819, 1.348, 10.839], [5.762, 2.672, 10.831], [5.778, 4.039, 8.9], [3.818, 0.026, 12.807], [3.845, 1.299, 14.826], [5.734, 2.693, 14.814], [5.68, 3.933, 12.807], [3.833, 5.323, 9.0], [3.835, 6.767, 10.842], [5.739, 8.173, 10.827], [5.748, 9.632, 9.002], [3.829, 5.305, 12.688], [3.735, 6.637, 14.824], [5.828, 8.297, 14.86], [5.746, 9.584, 12.699], [0.02, 0.083, 16.827], [0.013, 1.368, 18.784], [1.907, 2.719, 18.787], [1.912, 3.99, 16.822], [-0.0, -0.022, 20.674], [0.002, 1.359, 22.583], [1.922, 2.722, 22.585], [1.923, 4.106, 20.679], [0.002, 0.01, 24.512], [0.001, 1.362, 26.435], [1.92, 2.718, 26.435], [1.92, 4.073, 24.513], [0.001, 0.009, 28.357], [-0.0, 1.358, 30.286], [1.913, 2.73, 30.288], [1.917, 4.075, 28.355], [0.032, 5.402, 16.839], [0.005, 6.783, 18.745], [1.919, 8.15, 18.71], [1.914, 9.552, 16.805], [-0.002, 5.451, 20.68], [0.0, 6.801, 22.599], [1.925, 8.153, 22.587], [1.928, 9.497, 20.651], [0.002, 5.435, 24.51], [0.0, 6.798, 26.425], [1.922, 8.156, 26.434], [1.922, 9.515, 24.509], [-0.0, 5.434, 28.337], [-0.002, 6.784, 30.253], [1.917, 8.145, 30.282], [1.92, 9.512, 28.363], [3.819, 0.054, 16.83], [3.833, 1.394, 18.754], [5.781, 2.716, 18.737], [5.788, 4.032, 16.781], [3.846, -0.001, 20.655], [3.842, 1.361, 22.579], [5.763, 2.72, 22.576], [5.763, 4.089, 20.655], [3.841, 0.011, 24.508], [3.84, 1.362, 26.433], [5.762, 2.718, 26.435], [5.763, 4.073, 24.508], [3.839, 0.012, 28.36], [3.838, 1.38, 30.28], [5.766, 2.728, 30.296], [5.764, 4.075, 28.359], [3.833, 5.297, 16.948], [3.842, 6.791, 18.755], [5.768, 8.15, 18.763], [5.766, 9.655, 16.969], [3.847, 5.456, 20.689], [3.844, 6.796, 22.613], [5.76, 8.153, 22.617], [5.759, 9.49, 20.692], [3.841, 5.43, 24.52], [3.841, 6.793, 26.435], [5.76, 8.156, 26.434], [5.762, 9.519, 24.522], [3.84, 5.429, 28.348], [3.841, 6.793, 30.256], [5.762, 8.144, 30.252], [5.761, 9.517, 28.349]]}, "run_times": ["r²SCAN+rVV10 relaxation of a strained layer in VASP, 2 runs (4 to 32 atoms): 40 to 1,117 s each on 16 vCPUs (Intel Xeon).", "r²SCAN and HSE06 levels of a strained layer in VASP, 2 runs (4 to 32 atoms): 31 to 707 s each on 16 vCPUs (AMD EPYC, Intel Xeon).", "r²SCAN levels of a strained layer, without and with spin–orbit coupling, in VASP, 2 runs (4 to 32 atoms): 21 to 285 s each on 16 vCPUs (Intel Xeon).", "r²SCAN relaxation of the superlattice in VASP (128 atoms): 942 s on 60 vCPUs (Intel Xeon)."]}